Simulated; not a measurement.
{"formula": "RbNa2LaBr6", "space_group": "R3", "property": "electric field gradients and quadrupole couplings", "method": {"name": "r²SCAN+rVV10", "program": "dft", "known_error": "In our tests on 74 crystals, 83 quadrupole couplings of various elements lay typically 10% from the measured ones, and within 25% four times in five, though small ones can be far off."}, "notes": ["The gradients are for atoms at rest. Vzz is the tensor's principal value of largest size. A coupling is the size of eQVzz/h, for the isotope's tabulated quadrupole moment Q (Stone, IAEA, INDC(NDS)-0833, 2021). A site's number counts its element's sites in the structure's order.", "The remaining notes are on the crystal's structure and ground state.", "The gap of a halide in r²SCAN+rVV10 is typically 25 to 35% too narrow, by our tests."], "caution": "Some of these results are doubtful; see the notes after them.", "structure": {"cell": {"a": 7.615, "c": 20.418}, "sites": [["Rb", "3a", 0, 0, 0], ["Na", "3a", 0, 0, 0.207], ["Na", "3a", 0, 0, 0.7208], ["La", "3a", 0, 0, 0.525], ["Br", "9b", -0.0059, 0.319, 0.1241], ["Br", "9b", 0.0902, 0.7444, 0.2878]], "relaxed_in": "r²SCAN+rVV10", "starting_structure": "a calculated one from the Alexandria database"}, "values": {"sites": {"Rb": {"Vzz_1e21_V_per_m2": 2.41, "asymmetry": 0.0, "isotope": "87Rb", "quadrupole_coupling_size_MHz": 7.78, "highest_NQR_line_MHz": 3.89}, "Na1": {"Vzz_1e21_V_per_m2": 0.022, "asymmetry": 0.0, "isotope": "23Na", "quadrupole_coupling_size_MHz": 0.054, "highest_NQR_line_MHz": 0.027}, "Na2": {"Vzz_1e21_V_per_m2": 0.0}, "La": {"Vzz_1e21_V_per_m2": 0.76, "asymmetry": 0.0, "isotope": "139La", "quadrupole_coupling_size_MHz": 3.78, "highest_NQR_line_MHz": 0.81}, "Br1": {"Vzz_1e21_V_per_m2": 5.76, "asymmetry": 0.93, "Vzz_axis": "towards a neighbouring La", "isotope": "79Br", "quadrupole_coupling_size_MHz": 43.0, "highest_NQR_line_MHz": 24.4}, "Br2": {"Vzz_1e21_V_per_m2": -4.92, "asymmetry": 0.83, "Vzz_axis": "at 68° to its shortest bond (to Na)", "isotope": "79Br", "quadrupole_coupling_size_MHz": 36.7, "highest_NQR_line_MHz": 20.4}}}, "ground_state": {"method": "r²SCAN+rVV10", "program": "dft", "energy_above_hull_meV_per_atom": 62, "magnetic_order": "none"}, "notes_on_the_results": {"notes": ["By Löwdin's projections, Br1's p orbital along the axis of Vzz holds 1.80 electrons, and the two across it 1.89 each on average; Br2's p orbital along the axis of Vzz holds 1.90 electrons, and the two across it 1.84 each on average. These counts move charge from anions to cations, so they compare only between sites with like neighbours, and to about 0.03 electron. In our tests an imbalance of under 0.2 electron followed the gradient poorly.", "At Na2, Vzz is under 0.005 in size, and is counted as zero.", "Where the asymmetry is near 1, Vzz's sign and axis say little."]}, "run_times": {"this_property": ["r²SCAN+rVV10 single point with electric field gradients (10 atoms, 5×5×5 k-mesh): 65 s on 4 vCPUs (Intel Xeon).", "r²SCAN+rVV10 single point (10 atoms, 5×5×5 k-mesh): 73 s on 4 vCPUs (Intel Xeon).", "Together these used 9.2 vCPU-minutes."]}}